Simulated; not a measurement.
{"film": "amorphous In–Ga–Zn oxide (In:Ga:Zn = 2:1:2)", "defect": "an oxygen vacancy", "method": "Plane-wave PAW DFT in VASP 6.6.1, with the potentials In_d, Ga_d_GW, Zn, O and H, at 450 eV, in a periodic amorphous cell of about 72 metal atoms, made self-consistent at the one k-point (¼, ¼, ¼). Each run begins with a rough one in PBEsol, which in a charged cell gives a BRMIX warning, as it starts from neutral atoms. Every run is a single point at a structure that r²SCAN relaxed in our DFT code, in a cell that a learned potential had quenched. A defect's structure is a minimum from a search about one site. It needn't be the lowest there, nor its charge the stable one. The cell has one defect for about 100 O, and a uniform background cancels any charge. Its O are matched to the perfect film's by the least movement, which also names any vacant site, and a distance from the defect is from the nearest of that site and its H. r²SCAN and LAK are meta-GGAs, and HSE06 is a screened hybrid. A quadrupole coupling, as NMR sees it, is C_Q = eQV_zz/h, where V_zz is the largest principal value in size of the electric field gradient at the nucleus, with the atoms at rest and no spin. η is that tensor's asymmetry, from 0 to 1, and near 1 the sign of C_Q means little. Q is 2.85783 for ²H, −25.58 for ¹⁷O, 772 for ¹¹⁵In, 107 for ⁷¹Ga and 122 for ⁶⁷Zn, in mb (Pyykkö, Mol. Phys. 116, 1328, 2018), the last good to 8%. The cores are frozen, so their polarisation is left out. The atoms described are any H, any hydroxyl's O, the nearest metal to any H on metal and, where electrons are trapped, the nearby metal or pair of metals whose spheres gain most s electrons in r²SCAN. Beside an H, those must also match the metals that hold the electrons in our DFT code. If that leaves no O or no metal, the most changed one is added, which is that within 4 Å whose 1s level the defect moves most, up or down. In, Ga and Zn count as bonded to O within 2.65, 2.35 and 2.5 Å, and to H within 2.45, 2.2 and 2.25, and H to O within 1.3.", "film's_making": "The film is modelled by 7 cubic, periodic and stoichiometric cells of 161 atoms, with no surface and no hydrogen of their own. A learned potential cooled each from a melt, at 10 K/ps from 1,900 to 700 K, at no pressure. 1 more of this film's cells was dropped for beginning to crystallise. r²SCAN relaxed the cells to zero pressure, though a cube keeps a shear stress of about 1 GPa, and aged them: it put a vacancy (neutral, and +2) or a proton at each O, or a hydride beside each metal atom, relaxed, undid that and relaxed again, and kept any form that was over 0.04 eV lower with no O–O or metal–metal bond. A wider search can still find lower ones. A sputtered or ALD film isn't made so, and its structure may differ.", "known_errors": "Against PySCF's r²SCAN with all electrons in 11 small molecules, the gradients at In, Ga and Zn were on average 10 to 12% too small with the usual potentials, and 2 to 4% with semicore ones, which free the next s and p shells. With either they were about 4% too small at O, and 3% too large at H. In four cells of amorphous InGaZnO₄, semicore potentials raised In's by 10%, Ga's by 9% and Zn's by 4%. No value here is corrected for that. In five defects' cells with the usual potentials, a cutoff of 600 eV or four k-points moved an element's in r²SCAN by under 1% on average. No larger cell was tried, and no second code has repeated a film.", "lab_check": "Against seven measured couplings of Zn, Ga and O in crystalline oxides and hydroxides, r²SCAN's median miss was 20%, which misses our bar of 15%, LAK's 20% and HSE06's 18%. r²SCAN's were 20 to 26% too small at three Ga, 43% at the one Zn, and up to 17% too large at three O. With semicore potentials, which we tried afterwards, its median miss was 18%. We found none at In or H, or in a film.", "series": "Quadrupole couplings: oxygen vacancies in amorphous In–Ga–Zn oxide (In:Ga:Zn = 2:1:2)", "cell": {"name": "cell 1, site 81", "atoms_with_no_defect": "In28 Ga14 Zn28 O91", "side_Å": 12.74, "film's_density_g/cm³": 6.03}, "charge": "0", "metals_about_the_vacant_site_in_the_perfect_film": "InGaZn2", "atoms_within_4_Å_of_the_defect_or_described_below,_by_their_numbers_in_this_cell,_xyz_in_Å": "the vacant site: 0.00 0.00 0.00; Zn 69: 0.35 -1.12 -1.07; Ga 28: -1.69 0.29 0.39; Zn 48: 0.72 1.35 -0.92; O 87: -1.12 -0.14 2.35; O 148: -2.32 1.05 -1.26; O 152: 1.22 -2.62 -0.08; In 15: 0.97 -0.38 2.74; O 103: 1.33 1.66 2.11; O 125: 2.61 -0.55 1.44; O 96: -1.12 -2.05 -1.95; O 156: -2.05 2.00 1.21; O 111: -2.84 -1.21 0.51; O 147: 1.79 -0.64 -2.52; O 107: 2.64 1.73 -0.57; O 88: 0.09 3.24 -0.42; O 113: -0.29 2.01 -2.69; Zn 67: -1.55 0.43 -2.97; In 1: -0.27 3.15 1.62; Ga 35: 2.89 -2.12 0.44; Ga 33: 3.16 1.35 1.21; Zn 43: -1.54 2.99 -1.51; In 22: -2.39 -3.02 -0.45", "about_this_form": ["In r²SCAN this form's highest filled level lies 0.3 to 0.7 eV under the conduction edge. "], "nuclei": [{"nucleus": "¹⁷O of atom 147", "is": "the most changed O within 4 Å", "neighbours_(and_how_many_O_each_metal_has)": "Ga at 1.85 Å (4 O), Ga at 1.87 Å (4 O), Zn at 2.09 Å (3 O)", "from_the_defect_Å": 3.16, "in_the_perfect_film": "Ga at 1.88 Å (4 O), Ga at 1.89 Å (4 O), Zn at 1.99 Å (4 O)", "moved_from_there_Å": 0.05, "in_the_perfect_film_in_r²SCAN": {"C_Q_MHz": 4.53, "η": 0.19}, "C_Q_MHz": {"r²SCAN": 5.24, "LAK": 4.85, "HSE06": 5.45}, "η": {"r²SCAN": 0.17, "LAK": 0.19, "HSE06": 0.16}}, {"nucleus": "⁶⁷Zn of atom 48", "is": "a metal with a share of the trapped electrons", "neighbours": "O at 1.99, 2.06 and 2.14 Å; nearest metal Zn at 2.50 Å", "from_the_defect_Å": 1.78, "in_the_perfect_film": "O at 1.92, 1.98, 2.04 and 2.05 Å; nearest metal Zn at 2.88 Å", "moved_from_there_Å": 0.22, "s_electrons_gained_in_r²SCAN": 0.07, "in_the_perfect_film_in_r²SCAN": {"C_Q_MHz": 19.4, "η": 0.55}, "C_Q_MHz": {"r²SCAN": 20.7, "LAK": 21.4, "HSE06": 21.1}, "η": {"r²SCAN": 0.39, "LAK": 0.43, "HSE06": 0.45}}, {"nucleus": "⁶⁷Zn of atom 69", "is": "a metal with a share of the trapped electrons", "neighbours": "O at 1.95, 2.00 and 2.09 Å; nearest metal Zn at 2.50 Å", "from_the_defect_Å": 1.59, "in_the_perfect_film": "O at 1.91, 1.96, 1.99 and 1.99 Å; nearest metal Zn at 2.94 Å", "moved_from_there_Å": 0.4, "s_electrons_gained_in_r²SCAN": 0.06, "in_the_perfect_film_in_r²SCAN": {"C_Q_MHz": -10.0, "η": 0.44}, "C_Q_MHz": {"r²SCAN": 14.9, "LAK": 15.3, "HSE06": 15.2}, "η": {"r²SCAN": 0.45, "LAK": 0.5, "HSE06": 0.51}}], "other_atoms_within_4_Å": {"columns": "the atom (and its neighbours), its distance from the defect in Å, C_Q in MHz in the perfect film in r²SCAN, the same here in r²SCAN, LAK and HSE06, and η here in r²SCAN", "rows": ["Ga 28 (4 O, was 5 O) 1.76 13.6 16.3 15.0 16.3 0.41", "O 87 (In2GaZn) 2.60 -1.79 1.70 1.57 1.75 0.76", "O 148 (GaZn3) 2.84 -2.51 -3.01 -2.81 -3.03 0.64", "O 152 (InGaZn) 2.89 4.00 4.94 4.53 5.18 0.36", "In 15 (5 O) 2.93 352 268 265 280 0.65", "O 103 (In2Ga2) 2.99 1.82 -1.23 -1.14 -1.35 0.56", "O 125 (InGa2, was In2Ga2) 3.04 4.16 4.55 4.33 4.73 0.34", "O 96 (In2Zn) 3.04 3.12 4.13 3.76 4.38 0.60", "O 156 (In3Ga) 3.11 3.15 2.51 2.43 2.55 0.78", "O 111 (InGaZn) 3.13 4.30 4.41 4.20 4.58 0.41", "O 107 (Ga2Zn) 3.21 5.41 5.64 5.31 5.83 0.35", "O 88 (InZn3) 3.27 1.57 -1.84 -1.72 -1.94 0.80", "O 113 (GaZn3) 3.37 2.64 -2.42 -2.24 -2.58 0.90", "Zn 67 (4 O) 3.38 32.7 36.2 37.0 36.6 0.36", "In 1 (6 O) 3.56 176 164 163 172 0.58", "Ga 35 (4 O) 3.61 -17.3 -20.5 -20.5 -21.5 0.44", "Ga 33 (5 O) 3.64 -15.6 9.7 9.8 9.9 0.82", "Zn 43 (4 O) 3.69 28.5 -27.5 -27.7 -28.5 0.94", "In 22 (5 O) 3.88 183 207 204 221 0.63"]}, "run_times": ["r²SCAN ground state, with core levels and field gradients, in VASP, 2 runs (160 to 161 atoms): 555 to 644 s each on 16 vCPUs (Intel Xeon).", "LAK ground state, with core levels and field gradients, in VASP (160 atoms): 620 s on 16 vCPUs (AMD EPYC).", "HSE06 ground state, with core levels and field gradients, in VASP (160 atoms): 3,338 s on 16 vCPUs (AMD EPYC)."]}